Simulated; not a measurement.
{"formula": "Cu2MnS3", "space_group": "C2/m", "property": "magnetic ground state among collinear orders", "method": {"name": "r²SCAN", "program": "dft", "known_error": "On metals of V to Ni other than oxides and halides in our tests, it told rightly whether a magnet has a net moment or is an antiferromagnet in 82 of 96, made strong magnets' net moments 14% too large on average, and gave moments to 13 of 22 that have no magnetic order. Its competing phases and elements may have used any of our builds. Put on one zero, their energies agreed within 0.13 meV per atom in nine of ten, but about one magnetic run in fifty ended in another state."}, "notes": ["The moments are spins alone, and a site's is that within a sphere whose radius is about 0.4 of its atom's shortest bond.", "A label such as Cu1 counts that element's sites, in the structure's order.", "The polarisation is averaged over about 0.1 eV.", "Moments that are too large can reverse the polarisation's sign, as they do in iron.", "In our tests r²SCAN made most magnetic metals' net moments too large, a few by over half. A weak moment can be several times too large, and even a large one may not be real.", "Without a U, r²SCAN can turn an insulating sulfide or selenide with moments into a metal, as r²SCAN did GaV₄S₈ in our tests, though most such metals had no gap in HSE06 either."], "caution": "Some of these results are doubtful; see the notes after them.", "values": {"magnetic_order": "ferromagnetic", "kind_of_order_is_decided_in_this_method": true, "net_moment_μB_per_formula_unit": 3.02, "magnetisation_T": 0.34, "site_moments_μB": {"Cu1": -0.23, "Cu2": -0.13, "Mn": 3.6, "S1": -0.13, "S2": -0.1, "S3": -0.16}, "spin_polarisation_at_fermi_level_percent": 82, "list_of_orders": [{"order": "parallel spins", "energy_meV_per_magnetic_atom": 0}, {"order": "spins opposed in none of the Mn–Mn pairs at 3.67 Å, none at 3.98 Å, none at 5.43 Å and half at 6.25 Å", "energy_meV_per_magnetic_atom": 16.2}, {"order": "spins opposed in none of the Mn–Mn pairs at 3.67 Å, none at 3.98 Å, none at 5.43 Å and all at 6.25 Å", "energy_meV_per_magnetic_atom": 28}, {"order": "spins opposed in none of the Mn–Mn pairs at 3.67 Å, none at 3.98 Å, all at 5.43 Å and none at 6.25 Å", "energy_meV_per_magnetic_atom": 42}, {"order": "spins opposed in all of the Mn–Mn pairs at 3.67 Å, half at 3.98 Å, all at 5.43 Å and none at 6.25 Å", "energy_meV_per_magnetic_atom": 104}]}, "structure": {"cell": {"a": 17.867, "b": 3.674, "c": 6.246, "beta": 92.62}, "sites": [["Cu", "4i", 0.0356, 0, 0.1824], ["Cu", "4i", 0.2925, 0, 0.5671], ["Mn", "4i", 0.3479, 0, 0.9716], ["S", "4i", 0.0914, 0, 0.8511], ["S", "4i", 0.2456, 0, 0.2199], ["S", "4i", 0.4161, 0, 0.658]], "relaxed_in": "r²SCAN", "starting_structure": "a calculated one from the Alexandria database"}, "ground_state": {"method": "r²SCAN", "program": "dft", "energy_above_hull_meV_per_atom": 70}, "notes_on_the_results": {"notes": ["By their coarse meshes of k-points, the list's energies can be several meV off.", "Another structure of this formula, one from Alexandria in space group Fdd2, lies 54 meV per atom below the crystal.", "This is the lowest state found from 13 collinear starts. The list's distances and energies, per Mn, are from rougher runs with fewer k-points, on the structure relaxed from parallel spins. With the two compared states relaxed and with the full k-points, the best other state of short period (spins opposed in none of the pairs at 3.67 Å, none at 3.98 Å, none at 5.43 Å and all at 6.25 Å) lies 26 meV per Mn higher. An order that turns over less often, as with two layers up and two down, or unevenly, as with one spin in four, lies closer to parallel spins, at +14.4 meV per Mn with the full k-points, but isn't counted as the best other state. The list leaves out further states, from +57 up.", "It isn't a half-metal: the minority spin has a gap of 1.02 eV, but the Fermi level lies 0.10 eV below it."]}}